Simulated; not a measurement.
{"formula": "Cs3Ba2USe6", "space_group": "C2/m", "property": "magnetic ground state among collinear orders", "method": {"name": "r²SCAN+rVV10", "program": "dft", "known_error": "On compounds of Ce, Yb and the actinides in our tests, it told rightly whether a magnet has a net moment or is an antiferromagnet in 29 of 41, and gave moments to 30 of 43 that have no magnetic order. Its competing phases and elements may have used any of our builds. Put on one zero, their energies agreed within 0.13 meV per atom in nine of ten, but about one magnetic run in fifty ended in another state."}, "notes": ["The moments are spins alone, and a site's is that within a sphere whose radius is about 0.4 of its atom's shortest bond.", "A label such as Se1 counts that element's sites, in the structure's order.", "The values with spin–orbit coupling rest on a further run, with no atom moved and the spins started along c. All the others leave it out. A small change in an actinide's spin doesn't show that the coupling matters little.", "A partly filled 5f shell has several states in r²SCAN, and a calculation can end in one that is up to 0.1 eV per atom above the lowest, with another gap and another ranking of the magnetic orders.", "The moments on uranium are the spins alone, without the orbital moment, which opposes the spin and is usually as large or larger. The real moments on uranium, and their order, may be quite different, or they may vanish.", "r²SCAN puts the filled 5f levels of uranium too high and the empty ones too low, so the real gap may be much wider than r²SCAN's.", "With spin–orbit coupling a gap in r²SCAN+rVV10 is usually too narrow, so it needn't be nearer the real one than the gap without."], "caution": "Some of these results are doubtful; see the notes after them.", "structure": {"cell": {"a": 7.953, "b": 13.705, "c": 8.619, "beta": 107.78}, "sites": [["Cs", "2a", 0, 0, 0], ["Cs", "4g", 0, 0.3231, 0], ["Ba", "4h", 0, 0.1655, 0.5], ["U", "2d", 0, 0.5, 0.5], ["Se", "4i", 0.2798, 0, 0.6985], ["Se", "8j", 0.2088, 0.3554, 0.6934]], "relaxed_in": "r²SCAN+rVV10", "starting_structure": "a calculated one from the Alexandria database"}, "values": {"magnetic_order": "antiferromagnetic", "kind_of_order_is_decided_in_this_method": true, "net_moment_μB_per_formula_unit": 0.0, "site_moments_μB": {"U": [1.35, -1.35], "Se1": [0.05, -0.05], "Se2": [0.05, -0.05]}, "with_spin_orbit": {"sizes_of_spin_moments_μB": {"U": 1.22}}, "without_it_on_the_same_k_points": {"sizes_of_spin_moments_μB": {"U": 1.35}}, "list_of_orders": [{"order": "the ground state's order (spins opposed in half of the U–U pairs at 7.92 Å and none at 8.62 Å)", "energy_meV_per_magnetic_atom": -0.8}, {"order": "spins opposed in all of the U–U pairs at 7.92 Å and all at 8.62 Å", "energy_meV_per_magnetic_atom": -0.7}, {"order": "spins opposed in all of the U–U pairs at 7.92 Å and none at 8.62 Å", "energy_meV_per_magnetic_atom": -0.7}, {"order": "spins opposed in half of the U–U pairs at 7.92 Å and all at 8.62 Å", "energy_meV_per_magnetic_atom": -0.7}, {"order": "parallel spins", "energy_meV_per_magnetic_atom": 0}]}, "ground_state": {"method": "r²SCAN+rVV10", "program": "dft", "energy_above_hull_meV_per_atom": 0}, "notes_on_the_results": {"notes": ["By their coarse meshes of k-points, the list's energies can be several meV off.", "Spins are opposed in half of the U–U pairs at 7.92 Å and in all at 7.95 Å. The spins form alternating (110) layers, 6.6 Å apart. With its spins parallel, the net moment is 1.00 μB per formula unit, which counts the spin outside the spheres too. The spins lie 7.9 Å or more apart and hardly couple, so they would be paramagnetic at all but the lowest temperatures.", "This is the lowest state found from seven collinear starts. The list's distances and energies, per U, are from rougher runs with fewer k-points, on the structure relaxed from parallel spins. With the full k-points, and relaxed only where that promised a gain, this state lies 0.8 meV per U below parallel spins. Relaxing this order promised next to no gain, so its structure is the one to which the parallel start relaxed. The list leaves out further states, from −0.5 up.", "The ground state's band edges weren't searched for again with spin–orbit coupling, so its gap with that may be too wide."]}}